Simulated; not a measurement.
{"formula": "K4PbNp3O12", "space_group": "Im-3m", "property": "relaxed structure and formation energy", "method": {"name": "r²SCAN", "program": "dft", "known_error": "On compounds of Pa to Cm in our tests, with or without rVV10, it missed over 50 measured formation enthalpies by 0.07 to 0.08 eV per atom and 147 volumes by 2.2% on average."}, "notes": ["A learned potential took the relaxation's first steps, and DFT finished it. No distortion of lower symmetry was looked for, except any that an order of spins or orbitals brings, so the crystal may be unstable against one.", "The values with spin–orbit coupling rest on a further run, with no atom moved and the spins started along c. All the others leave it out. With Pa to Cm we haven't tested the coupling's effect on the formation energy against measurement, and it can differ much between functionals and between programs.", "The hull is built from a list of measured and predicted phases of these elements, in the same method. Most of those were relaxed by a learned potential and then loosely by DFT, which in a few left the potential's cell as it was.", "In our tests the cohesive energies of Th to Cm missed by up to 1 eV per atom.", "Without spin–orbit coupling, which lowers free atoms of Tl, Pb, Bi and Po, the cohesive energy is too high.", "A label such as O1 counts that element's sites, in the structure's order.", "The formation energy is relative to bcc K, fcc Pb, α-Np and O₂ molecules.", "Our list of phases has no other structure of this formula, so none was compared.", "A partly filled 5f shell has several states in r²SCAN, and a calculation can end in one that is up to 0.1 eV per atom above the lowest, with another gap and another ranking of the magnetic orders.", "The moments on neptunium are the spins alone, without the orbital moment, which opposes the spin and is usually as large or larger. The real moments on neptunium, and their order, may be quite different, or they may vanish.", "Neptunium has no stable isotope, so this crystal is radioactive.", "With spin–orbit coupling a gap in r²SCAN is usually too narrow, so it needn't be nearer the real one than the gap without.", "r²SCAN can choose the wrong magnetic order, or give one to a crystal that really has none."], "caution": "Some of these results are doubtful; see the notes after them.", "values": {"formation_energy_eV_per_atom": -2.669, "energy_above_hull_meV_per_atom": 0, "cohesive_energy_eV_per_atom": 5.34, "band_gap_eV": 1.65, "density_g_per_cm3": 6.49, "volume_Å3_per_atom": 16.2, "magnetic_order": "antiferromagnetic", "kind_of_order_is_decided_in_this_method": true, "net_moment_μB_per_formula_unit": 0.0, "formation_energy_with_spin_orbit_eV_per_atom": -2.687, "band_gap_with_spin_orbit_eV": 1.16, "dimensions_of_bonding": 3, "is_polar": false, "nearest_neighbours_Å": {"Np–O": 1.91, "Pb–O": 2.42, "K–O": 3.06}, "neighbours": {"K": "12 O (6 at 3.06 and 6 at 3.07 Å) [KO₁₂ cuboctahedron]", "Pb": "6 O at 2.42 Å [PbO₆ octahedron]", "Np": "6 O (2 at 1.91 and 4 at 2.16 Å, the nearest two 180° apart) [NpO₆ octahedron, uneven bonds]", "O1": "2 Np at 2.16 Å (180° apart) and 4 K at 3.06 Å", "O2": "1 Np at 1.91 Å, 1 Pb at 2.42 Å and 4 K at 3.07 Å"}, "shortest_distances_of_other_pairs_Å": {"K–Pb": 3.75, "K–Np": 3.75}, "lowest_mixture_of_other_formulas": [{"formula": "K2Np2O7", "space_group": "Imma", "share_of_atoms": 0.55, "formation_energy_eV_per_atom": -2.895, "structure_is_from": "Alexandria"}, {"formula": "K2NpO4", "space_group": "I4/mmm", "share_of_atoms": 0.35, "formation_energy_eV_per_atom": -2.722, "structure_is_from": "the Materials Project"}, {"formula": "PbO", "space_group": "P4/nmm", "share_of_atoms": 0.1, "formation_energy_eV_per_atom": -1.248, "structure_is_from": "the Materials Project"}], "energy_above_that_mixture_meV_per_atom": 0}, "structure": {"cell": {"a": 8.653}, "sites": [["K", "8c", 0.25, 0.25, 0.25], ["Pb", "2a", 0, 0, 0], ["Np", "6b", 0, 0.5, 0.5], ["O", "12d", 0.25, 0, 0.5], ["O", "12e", 0.2795, 0, 0]], "relaxed_in": "r²SCAN", "before_relaxation": {"source": "a calculated one from the Alexandria database", "space_group": "Im-3m", "cell": {"a": 8.738}, "sites": [["K", "8c", 0.25, 0.25, 0.25], ["Pb", "2a", 0, 0, 0], ["Np", "6b", 0, 0.5, 0.5], ["O", "12d", 0.25, 0, 0.5], ["O", "12e", 0.2794, 0, 0]]}}, "notes_on_the_results": {"notes": ["Through its 6 O, Pb shares corners with 6 Np. Through its 6 O, Np shares corners with 2 Pb and 4 Np (Np–O–Np 180°). That count leaves out K.", "Whether the band gap is direct is left open, since the calculated cell, of 40 atoms, is nearly 8 copies of a smaller one, whose bands it folds together. r²SCAN puts the filled 5f levels of neptunium too high and the empty ones too low, so the real gap may be much wider than r²SCAN's, as it was by 1.5 to 2 eV in our tests of three dioxides.", "Its band edges weren't searched for again with spin–orbit coupling, so its gap with that may be too wide."]}, "run_times": {"relaxation_and_ground_state": ["The learned potential PET-OMat, first guess at the structure, which DFT may not use (20 atoms): 11 s on 4 vCPUs (AMD EPYC).", "r²SCAN single point, 9 runs: from 9 s (20 atoms, 3×3×3 k-mesh, light settings) to 89 s (20 atoms, 108 k-points, spin-polarised) on 4 vCPUs (Intel Xeon), summing to 6.3 min.", "r²SCAN single point, 5 runs (spin-polarised): from 9 s (20 atoms, 3×3×3 k-mesh, light settings) to 51 s (40 atoms, 16 k-points, light settings) on 16 vCPUs, summing to 2.1 min.", "r²SCAN relaxation (20 atoms, 3×3×3 k-mesh, spin-polarised, 3 steps): 52 s on 4 vCPUs (Intel Xeon).", "r²SCAN single point with band energies, 3 runs (40 atoms, spin-polarised): from 40 s (3×3×3 k-mesh, bands at 8 k-points) to 63 s (54 k-points, bands at 16 k-points) on 16 vCPUs (Intel Xeon), summing to 2.7 min.", "r²SCAN+SOC single point with band energies (40 atoms, 3×3×3 k-mesh, bands at 8 k-points): 4.5 min on 16 vCPUs (AMD EPYC).", "Together these used 3.0 vCPU-hours."]}}